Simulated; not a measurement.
{"formula": "Ag2SnTe2Se", "space_group": "Cmc2_1", "property": "relaxed structure and formation energy", "method": {"name": "r²SCAN+rVV10", "program": "dft", "known_error": "On compounds with a large volume per atom in our tests, it missed measured formation enthalpies by 0.06 eV per atom and volumes by 1.7% on average. Its competing phases and elements may have used any of our builds. Put on one zero, their energies agreed within 0.13 meV per atom in nine of ten, but about one magnetic run in fifty ended in another state."}, "notes": ["A learned potential took the relaxation's first steps, and DFT finished it. No distortion of lower symmetry was looked for, except any that an order of spins or orbitals brings, so the crystal may be unstable against one.", "The values with spin–orbit coupling rest on a further run, with no atom moved. All the others leave it out.", "The hull is built from a list of measured and predicted phases of these elements, in the same method. Most of those were relaxed by a learned potential and then loosely by DFT, which in a few left the potential's cell as it was.", "In our tests the cohesive energies of 22 transition metals missed by 0.4 eV per atom on average, and a compound carries its elements' errors in proportion.", "Our list of phases has no other structure of this formula, so none was compared.", "Its two gaps alone don't show whether spin–orbit coupling has inverted the bands.", "r²SCAN+rVV10 puts Cu's and Ag's filled d levels too high, so such a compound's gap is typically 0.6 to 1.1 eV too narrow, and can close."], "caution": "Some of these results are doubtful; see the notes after them.", "structure": {"cell": {"a": 13.449, "b": 7.629, "c": 7.246}, "sites": [["Ag", "8b", 0.1559, 0.1683, 0], ["Sn", "4a", 0, 0.3402, 0.494], ["Te", "8b", 0.1681, 0.1746, 0.379], ["Se", "4a", 0, 0.3385, 0.8631]], "relaxed_in": "r²SCAN+rVV10", "before_relaxation": {"source": "a calculated one from the Alexandria database", "space_group": "Cmc2_1", "cell": {"a": 13.66, "b": 7.751, "c": 7.36}, "sites": [["Ag", "8b", 0.1582, 0.1704, 0], ["Sn", "4a", 0, 0.3395, 0.4946], ["Te", "8b", 0.1675, 0.1718, 0.3785], ["Se", "4a", 0, 0.3383, 0.8651]]}}, "values": {"formation_energy_eV_per_atom": -0.152, "energy_above_hull_meV_per_atom": 58, "cohesive_energy_eV_per_atom": 3.07, "band_gap_eV": 0.17, "gap_is_direct": false, "least_direct_gap_eV": 0.18, "density_g_per_cm3": 5.97, "volume_Å3_per_atom": 30.98, "magnetic_order": "none", "formation_energy_with_spin_orbit_eV_per_atom": -0.148, "band_gap_with_spin_orbit_eV": 0.08, "least_direct_gap_with_spin_orbit_eV": 0.1, "dimensions_of_bonding": 3, "is_polar": true, "nearest_neighbours_Å": {"Sn–Se": 2.63, "Ag–Se": 2.66, "Sn–Te": 2.72}, "neighbours": {"Ag": "1 Se at 2.66 Å and 3 Te (1 at 2.75, 1 at 2.76 and 1 at 2.79 Å) [AgSeTe₃ tetrahedron, angles 105 to 114°]", "Sn": "2 Se at 2.63 and 2.67 Å and 2 Te at 2.72 Å [SnSe₂Te₂ tetrahedron]", "Te": "1 Sn at 2.72 Å and 3 Ag (1 at 2.75, 1 at 2.76 and 1 at 2.79 Å)", "Se": "2 Sn at 2.63 and 2.67 Å and 2 Ag at 2.66 Å"}, "lowest_mixture_of_other_formulas": [{"formula": "Ag2Te", "space_group": "P2_1/c", "share_of_atoms": 0.375, "formation_energy_eV_per_atom": -0.081, "structure_is_from": "the Materials Project"}, {"formula": "AgSnTe2", "space_group": "R-3m", "share_of_atoms": 0.333, "formation_energy_eV_per_atom": -0.208, "structure_is_by_analogy": true}, {"formula": "SnSe2", "space_group": "P-3m1", "share_of_atoms": 0.25, "formation_energy_eV_per_atom": -0.443, "structure_is_from": "the Materials Project"}, {"formula": "Te", "share_of_atoms": 0.042}], "energy_above_that_mixture_meV_per_atom": 58}, "notes_on_the_results": {"notes": ["With a gap as narrow as this crystal's, r²SCAN+rVV10 can put the wrong valley lowest, as it does in Ge.", "Through its 3 Te and 1 Se, Ag shares corners with 7 Ag (Ag–Se/Te–Ag 104 to 112°) and 5 Sn. Through its 2 Te and 2 Se, Sn shares corners with 10 Ag and 2 Sn (Sn–Se–Sn 111°).", "The formation energy is relative to fcc Ag, grey Sn, trigonal Te and trigonal Se.", "No moments survive from a start with parallel spins.", "The band gap is indirect, from a point near k = (1, 0.2, 0) to Γ. The least direct gap lies at Γ. Here k is in the reciprocal axes of the conventional cell."]}, "run_times": {"relaxation_and_ground_state": ["The learned potential PET-MAD, first guess at the structure, which DFT may not use (12 atoms): 13 s on 4 vCPUs (AMD EPYC).", "r²SCAN+rVV10 single point, 6 runs (12 atoms): from 14 s (36 k-points, light settings) to 45 s (36 k-points, spin-polarised) on 4 vCPUs, summing to 2.6 min.", "r²SCAN+rVV10 relaxation (12 atoms, 72 k-points, 6 steps): 91 s on 4 vCPUs (Intel Xeon Platinum 8375C).", "r²SCAN+rVV10 single point with band energies (12 atoms, 72 k-points, bands at 76 k-points): 21 s on 16 vCPUs (AMD EPYC).", "r²SCAN+rVV10 single point with band energies (12 atoms, 72 k-points, bands at 11 k-points): 27 s on 4 vCPUs (AMD EPYC).", "r²SCAN+rVV10+SOC single point with band energies, 2 runs (12 atoms, 36 k-points): 18 s (bands at 12 k-points) and 32 s (with a search for the band edges over many further k-points) on 16 vCPUs (AMD EPYC).", "Together these used 38 vCPU-minutes."]}}